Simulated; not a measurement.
{"formula": "CaGeO3", "space_group": "Pnma", "property": "relaxed structure and ground state", "method": {"name": "SCAN", "program": "VASP 6.6.1", "in_general": "The crystal is relaxed with density functional theory in VASP, a plane-wave PAW code, using SCAN, a meta-GGA functional, with spin. DFT starts from a learned potential's guess (PET-MAD or PET-OMat) where that lies near the starting structure, and from the starting structure too where the guess goes far. A few collinear magnetic orders are tried wherever a moment survives, and the relaxation keeps the starting symmetry unless such an order lowers it. All this is at 0 K, for perfectly ordered crystals, without zero-point energy, spin–orbit coupling, a Hubbard U or long-range dispersion forces. VASP gives the energies, forces and stresses, and our own optimiser moves the atoms and the cell, with the stress corrected for the finite cutoff."}, "structure": {"cell": {"a": 5.289, "b": 7.452, "c": 5.26}, "sites": [["Ca", "4c", 0.0368, 0.25, 0.4926], ["Ge", "4a", 0, 0, 0], ["O", "4c", 0.4867, 0.25, 0.5699], ["O", "8d", 0.2133, 0.5363, 0.7121]], "relaxed_in": "SCAN", "starting_structure": "a calculated one from the Materials Project", "before_relaxation": {"space_group": "Pnma", "cell": {"a": 5.374, "b": 7.553, "c": 5.332}, "sites": [["Ca", "4c", 0.0399, 0.25, 0.4917], ["Ge", "4a", 0, 0, 0], ["O", "4c", 0.484, 0.25, 0.5737], ["O", "8d", 0.2121, 0.5384, 0.7104]]}}, "values": {"volume_Å3_per_atom": 10.37, "density_g_per_cm3": 5.15, "formation_energy_eV_per_atom": -2.475, "band_gap_eV": 2.78, "least_direct_gap_eV": 2.87, "magnetic_order": "none"}, "notes_on_the_results": {"notes": ["Relaxed CaGeO₃: space group Pnma, 20 atoms in the primitive cell, 10.37 Å³ per atom, 5.15 g/cm³", "Neighbours: Ca has 10 O (8 at 2.32 to 2.60 and 2 at 2.94 to 2.97 Å) [2 more O at 3.15 Å]. Ge has 6 O (4 at 1.90 and 2 at 1.91 Å) [GeO₆ octahedron]. O1 has 2 Ge at 1.90 Å (157° apart) and 4 Ca (2 at 2.32 to 2.41 and 2 at 2.94 to 2.97 Å). O2 has 2 Ge at 1.90 and 1.91 Å (156° apart) and 3 Ca (1 at 2.33, 1 at 2.54 and 1 at 2.60 Å). The shortest Ca–Ge distance is 3.08 Å, Ca–Ca 3.68 Å and Ge–Ge 3.73 Å.", "Formation energy: −2.475 eV per atom, from fcc Ca (space group Fm-3m), Ge (space group Fd-3m) and O₂ molecules.", "Magnetism: no moments survive from a start with parallel spins.", "Band gap (SCAN): 2.78 eV, indirect, from the zone-boundary point k = (0.5, 0, 0.5) to Γ. The least direct gap is 2.87 eV, at Γ. Here k is in the reciprocal axes of the conventional cell."]}, "run_times": {"this_calculation": ["VASP, SCAN single point (20 atoms, 24 k-points, spin-polarised, light settings): 12 min on 4 vCPUs (Intel Xeon).", "VASP, SCAN single point (20 atoms, 96 k-points): 3.3 min on 16 vCPUs (Intel Xeon).", "The learned potential PET-OMat, finite-difference Hessian to precondition DFT's relaxation (20 atoms): 8 s on 4 vCPUs (Intel Xeon).", "VASP, SCAN relaxation (20 atoms, 24 k-points, 3 steps): 8.0 min on 16 vCPUs (AMD EPYC).", "VASP, SCAN single point with band energies (20 atoms, 54 k-points, bands at 96 k-points): 8.2 min on 16 vCPUs (Intel Xeon).", "Together these used 6.0 vCPU-hours."]}}